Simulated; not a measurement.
{"formula": "GaCrTeO6", "space_group": "P4_2nm", "property": "orbital make-up of the electronic states", "method": {"name": "r²SCAN+U (U = 1 eV on Cr), with Löwdin's projections of the states", "program": "our DFT code", "known_error": "In our tests on eleven compounds of Cr to Ni, VASP's U, which acts on other orbitals than our DFT code's, gave the d states 1 to 9 points more of the valence edge, in one made the lowest empty state another band's, and moved the d states' centre up by up to 0.4 eV and the anion's p down by up to 0.6 in the five where those were compared, while another choice of orbitals often changes a share by 10 to 60% of itself."}, "notes": ["Our DFT code projects the states on free atoms' orbitals, made orthogonal by Löwdin's method, and our own script averages over energy, so counts and shares are approximate.", "A shell's centre is the mean energy of the middle 80% of its filled states, over all its element's atoms, and its marks are the means around their 10% and 90% points. Its count includes its share of the bonds, so a formally empty shell has one too.", "What a shell has below the lowest energy that is counted, as in the 2s bands of N, O and F, is left out, so its count can be short.", "Energies are from the valence-band top, and states are counted down to −12 eV, or −17 for Ga 4s and Te 5s. A shell may have gaps between its marks, so its centre is a mean and needn't be a level. Weight in a distant band can pull a mark far out, and the centre too.", "The U lowers the filled states of the shell that it acts on and raises the empty ones, so these figures depend on its size.", "The shares of the highest filled and the lowest empty state are means over any states that are degenerate with them. Those within 0.3 eV can differ, since a flatter band nearby can outweigh that state.", "The rest of the states lies in shells that aren't named, such as most elements' outer s, or in no orbital, as between the atoms. Most metals' empty p shells aren't projected on, so their neighbours' counts and shares take in part of that weight.", "These states are calculated without spin–orbit coupling, which would split Te 5p.", "The remaining notes are on the crystal's structure and ground state.", "In our tests on oxides, the gap in r²SCAN with a U missed measured ones by 0.5 eV on average, and was about as often too wide as too narrow.", "r²SCAN+U can choose the wrong magnetic order, or give one to a crystal that really has none."], "values": {"filled_shells": {"Ga 4s": {"electrons_per_atom": 0.5, "centre_eV": -6.94, "lower_mark_eV": -9.4, "upper_mark_eV": -4.1}, "Ga 4p": {"electrons_per_atom": 0.7, "centre_eV": -4.97, "lower_mark_eV": -7.6, "upper_mark_eV": -2.7}, "Cr 3d": {"electrons_per_atom": 4.0, "centre_eV": -2.15, "lower_mark_eV": -5.5, "upper_mark_eV": -0.2}, "Te 5s": {"electrons_per_atom": 0.7, "centre_eV": -10.53, "lower_mark_eV": -11.4, "upper_mark_eV": -7.8}, "Te 5p": {"electrons_per_atom": 1.3, "centre_eV": -6.36, "lower_mark_eV": -7.6, "upper_mark_eV": -4.0}, "O 2p": {"electrons_per_atom": 5.0, "centre_eV": -3.49, "lower_mark_eV": -6.9, "upper_mark_eV": -1.4}}, "shares_within_0.3_eV_of_the_valence_band_top_percent": {"Cr 3d": 53, "O 2p": 44, "the rest": 3}, "shares_within_0.3_eV_of_the_conduction_band_bottom_percent": {"O 2p": 32, "Te 5s": 27, "Ga 4s": 10, "Cr 3d": 3, "Ga 4p": 1, "the rest": 28}, "shares_of_the_highest_filled_state_percent": {"Cr 3d": 50, "O 2p": 48, "the rest": 2}, "shares_of_the_lowest_empty_state_percent": {"O 2p": 29, "Te 5s": 27, "Ga 4s": 12, "the rest": 33}}, "structure": {"cell": {"a": 4.556, "c": 9.022}, "sites": [["Ga", "2a", 0, 0, 0], ["Cr", "2a", 0, 0, 0.331], ["Te", "2a", 0, 0, 0.6658], ["O", "4c", 0.1925, 0.1925, 0.829], ["O", "4c", 0.1932, 0.1932, 0.5026], ["O", "4c", 0.1992, 0.1992, 0.1644]], "relaxed_in": "r²SCAN+U (U = 1 eV on Cr)", "starting_structure": "a calculated one from the Alexandria database"}, "ground_state": {"method": "r²SCAN+U", "program": "our DFT code", "energy_above_hull_meV_per_atom": 0, "magnetic_order": "antiferromagnetic"}, "run_times": {"this_property": ["Our DFT code, r²SCAN+U single point with density of states (36 atoms, 54 k-points, 432-point k-mesh for the density of states, spin-polarised): 5.0 min on 16 vCPUs (AMD EPYC)."]}}